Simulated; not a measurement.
{"formula": "K3La2YSe6", "space_group": "C2/m", "property": "orbital make-up of the electronic states", "method": {"name": "r²SCAN+rVV10, with Löwdin's projections of the states", "program": "our DFT code", "known_error": "In our tests on 61 crystals, our DFT code and VASP agreed within 0.05 eV on a centre and 1 point on a share nine times in ten, but another choice of orbitals often changes a share by 10 to 60% of itself, and typically moves a centre by 0.1 eV, or by 0.3 for an early metal's d and 0.7 for a metal's p."}, "notes": ["Our DFT code projects the states on free atoms' orbitals, made orthogonal by Löwdin's method, and our own script averages over energy, so counts and shares are approximate.", "A shell's centre is the mean energy of the middle 80% of its filled states, over all its element's atoms, and its marks are the means around their 10% and 90% points. Its count includes its share of the bonds, so a formally empty shell has one too.", "Energies are from the valence-band top, and states are counted down to −12 eV, or −17 for K 3p, La 5d, Y 4d and Se 4p. A shell may have gaps between its marks, so its centre is a mean and needn't be a level. Weight in a distant band can pull a mark far out, and the centre too.", "The shares of the highest filled and the lowest empty state are means over any states that are degenerate with them. Those within 0.3 eV can differ, since a flatter band nearby can outweigh that state.", "The rest of the states lies in shells that aren't named, such as most elements' outer s, or in no orbital, as between the atoms. Most metals' empty p shells aren't projected on, so their neighbours' counts and shares take in part of that weight.", "The d shells of La and Y are wide enough to take in part of the neighbours' states, so their weight in the filled states can be too high.", "The f shell of La is empty in the free atom, so its count is mixed in from other states, and its weight in the filled states depends much on the projection.", "r²SCAN puts the empty f levels of La too low, so their share of the lowest empty states can be too high.", "These states are calculated without spin–orbit coupling, which would split Se 4p.", "The remaining notes are on the crystal's structure and ground state.", "The gap in r²SCAN+rVV10 is typically 20 to 30% too narrow, by our tests."], "values": {"filled_shells": {"K 3p": {"electrons_per_atom": 6.0, "centre_eV": -12.86, "lower_mark_eV": -13.0, "upper_mark_eV": -12.7}, "La 5d": {"electrons_per_atom": 1.8, "centre_eV": null, "lower_mark_eV": null, "upper_mark_eV": -0.9}, "La 4f": {"electrons_per_atom": 0.2, "centre_eV": -0.69, "lower_mark_eV": -3.2, "upper_mark_eV": -0.2}, "Y 4d": {"electrons_per_atom": 1.7, "centre_eV": null, "lower_mark_eV": null, "upper_mark_eV": -0.9}, "Se 4p": {"electrons_per_atom": 4.9, "centre_eV": -1.19, "lower_mark_eV": -2.2, "upper_mark_eV": -0.4}}, "shares_within_0.3_eV_of_the_valence_band_top_percent": {"Se 4p": 91, "La 4f": 4, "La 5d": 2, "the rest": 3}, "shares_within_0.3_eV_of_the_conduction_band_bottom_percent": {"La 5d": 53, "Y 4d": 22, "Se 4p": 8, "La 4f": 3, "the rest": 15}, "shares_of_the_highest_filled_state_percent": {"Se 4p": 93, "La 4f": 6, "the rest": 2}, "shares_of_the_lowest_empty_state_percent": {"La 5d": 54, "Y 4d": 23, "Se 4p": 7, "the rest": 16}}, "structure": {"cell": {"a": 7.512, "b": 13.01, "c": 7.953, "beta": 108.38}, "sites": [["K", "2a", 0, 0, 0], ["K", "4g", 0, 0.3315, 0], ["La", "4h", 0, 0.1665, 0.5], ["Y", "2d", 0, 0.5, 0.5], ["Se", "4i", 0.2495, 0, 0.7131], ["Se", "8j", 0.2319, 0.3391, 0.713]], "relaxed_in": "r²SCAN+rVV10", "starting_structure": "a calculated one from the Alexandria database"}, "ground_state": {"method": "r²SCAN+rVV10", "program": "our DFT code", "energy_above_hull_meV_per_atom": 6, "magnetic_order": "none"}, "notes_on_the_results": {"notes": ["Part of La 5d lies far down, among the s bands, which pull its lower mark down to −10.3 eV, and can pull its centre too, which comes out at −2.33 eV, so neither is given as a value.", "Part of Y 4d lies far down, among the s bands, which pull its lower mark down to −10.1 eV, and can pull its centre too, which comes out at −2.23 eV, so neither is given as a value.", "The highest energy at which K 3p holds most of the states is −12.78 eV, and the next band begins 1.05 eV above that."]}, "run_times": {"this_property": ["Our DFT code, r²SCAN+rVV10 single point with density of states (12 atoms, 4×4×4 k-mesh, 648-point k-mesh for the density of states): 29 s on 16 vCPUs (AMD EPYC)."]}}